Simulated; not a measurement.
{"formula": "K3Cr3TaSe8", "space_group": "R-3m", "property": "plasma frequency and Fermi velocity", "method": {"name": "r²SCAN+rVV10", "program": "The DFT code and BoltzTraP2 26.3.1", "known_error": "In our tests on 28 metals, its plasma frequencies missed the measured ones by 13% in the median and were mostly too high, most of all in the magnets Fe and FeSn, at 1.7 and 2.6 times the measured."}, "notes": ["BoltzTraP2 interpolated the bands from 3126 irreducible k-points. The sums over the Fermi surface are at 300 K, without spin–orbit coupling. The plasma frequency is Drude's, unscreened. All electrons are taken to have one mean free path λ, which isn't calculated. Correlations that make electrons heavier are left out.", "These are the figures of the magnetic order that is given, and can change much with that order.", "The remaining notes are on the crystal's structure and ground state.", "Without a U, r²SCAN+rVV10 can turn an insulating sulfide or selenide with moments into a metal, as r²SCAN did GaV₄S₈ in our tests, though most such metals had no gap in HSE06 either.", "r²SCAN+rVV10 can give a metal moments that are too large, or that the real one lacks, and can choose the wrong order."], "caution": "Some of these results are doubtful; see the notes after them.", "values": {"plasma_frequency_eV": 1.75, "rms_fermi_velocity_1e5_m_per_s": 4.24, "resistivity_times_mean_free_path_1e-16_ohm_m2": 68.9, "lowest_plasma_frequency_eV": 0.13, "highest_plasma_frequency_eV": 2.14, "resistivity_times_mean_free_path_along_best_axis_1e-16_ohm_m2": 46.0, "resistivity_times_mean_free_path_along_worst_axis_1e-16_ohm_m2": null, "spin_polarisation_of_current_percent": 100}, "structure": {"cell": {"a": 7.521, "c": 22.559}, "sites": [["K", "9d", 0.5, 0, 0.5], ["Cr", "9e", 0.5, 0, 0], ["Ta", "3a", 0, 0, 0], ["Se", "6c", 0, 0, 0.2728], ["Se", "18h", 0.1642, 0.8358, 0.6045]], "relaxed_in": "r²SCAN+rVV10", "starting_structure": "a calculated one from the Alexandria database"}, "ground_state": {"method": "r²SCAN+rVV10", "program": "dft", "energy_above_hull_meV_per_atom": 42, "magnetic_order": "ferromagnetic", "kind_of_order_is_decided_in_this_method": false}, "notes_on_the_results": {"notes": ["The plasma frequency is 2.14 eV in the ab plane and 0.13 along c, with a root mean square of 1.75.", "The resistivity times λ is 46.0 × 10⁻¹⁶ Ω m² in the ab plane and 11000 along c, with a harmonic mean of 68.9. A product of over 999 isn't given as a value, since it is only rough, and the k-mesh's noise can make it far too low.", "The mean plasma frequency is 1.75 eV for the majority spin and 0.00 eV for the minority spin, which add in squares. In these sums the two spins have 0.16 and 0.00 states per eV and atom. With one relaxation time, the current's spin polarisation is 100%, in favour of the majority spin.", "A plasma frequency under 0.2 eV may be mostly the k-mesh's noise.", "The remaining notes are on the crystal's structure and ground state.", "The magnetic order is undecided, since the lowest states are too close to rank with confidence.", "The Ta ions lie on a symmetry axis and, by a rough count from the net moment, may have their d level partly filled, and no run started from a Jahn–Teller distortion that alternates from ion to ion. So r²SCAN+rVV10 could have missed a gap that needs such a distortion, or an order of the orbitals or charges.", "The ground state's Fermi level lies about 0.3 eV above a gap of about 0.6 eV, with 1 electron between them for every 15 atoms."]}, "run_times": {"this_property": ["r²SCAN+rVV10 single point with band energies, 18 runs (15 atoms, 400 k-points, spin-polarised): from 41 s (bands at 382 k-points) to 3.2 min (bands at 521 k-points) on 16 vCPUs, summing to 33 min.", "BoltzTraP2, band interpolation and Boltzmann transport, 6 runs (15 atoms, 6 bands): from 3 s (28 irreducible k-points) to 80 s (3,126 irreducible k-points) on 4 vCPUs (AMD EPYC), summing to 1.8 min.", "Together these used 8.9 vCPU-hours."]}}